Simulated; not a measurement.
{"formula": "SbSBr", "space_group": "Pnma", "property": "relaxed structure and ground state", "method": {"name": "PBE+D3", "program": "dft", "in_general": "The crystal is relaxed with density functional theory in a plane-wave PAW code, using PBE+D3, with spin. That is PBE, a GGA functional, with the D3(BJ) correction for dispersion forces. DFT starts from a learned potential's guess (PET-MAD or PET-OMat) where that lies near the starting structure, and from the starting structure too where the guess goes far. A few collinear magnetic orders are tried wherever a moment survives, and the relaxation keeps the starting symmetry unless such an order lowers it. All this is at 0 K, for perfectly ordered crystals, without zero-point energy, spin–orbit coupling or a Hubbard U."}, "structure": {"cell": {"a": 8.203, "b": 3.934, "c": 9.711}, "sites": [["Sb", "4c", 0.1253, 0.25, 0.1332], ["S", "4c", 0.3358, 0.25, 0.451], ["Br", "4c", 0.0139, 0.25, 0.6744]], "relaxed_in": "PBE+D3", "starting_structure": "a measured one from the Crystallography Open Database", "before_relaxation": {"space_group": "Pnma", "cell": {"a": 8.178, "b": 3.934, "c": 9.7}, "sites": [["Sb", "4c", 0.1231, 0.25, 0.1321], ["S", "4c", 0.337, 0.25, 0.4518], ["Br", "4c", 0.0132, 0.25, 0.6768]]}}, "values": {"volume_Å3_per_atom": 26.12, "density_g_per_cm3": 4.95, "formation_energy_eV_per_atom": -0.481, "band_gap_eV": 1.65, "least_direct_gap_eV": 1.82, "magnetic_order": "none"}, "measured": ["Measured at an unlisted temperature: a = 8.178 Å, b = 3.934 Å and c = 9.700 Å (Inushima, Journal of Physics and Chemistry of Solids 60, 587, 1999; COD 1521208). The relaxed volume is 0.4% larger. In the measured cell, the relaxed fractional coordinates put every atom within 0.03 Å of its measured place."], "notes_on_the_results": {"notes": ["Relaxed SbSBr: space group Pnma, 12 atoms in the primitive cell, 26.12 Å³ per atom, 4.95 g/cm³", "Neighbours: Sb has 3 S (1 at 2.51 and 2 at 2.67 Å) and 2 Br at 2.94 Å. S has 3 Sb (1 at 2.51 and 2 at 2.67 Å). Br has 2 Sb at 2.94 Å (84° apart). The shortest Sb–Sb distance is 3.85 Å.", "The strongest bonds, judged by their lengths, form chains, and the shortest contact between those is S–Br at 3.42 Å.", "Formation energy: −0.481 eV per atom, from rhombohedral Sb (space group R-3m), orthorhombic S₈ (space group Fddd) and solid Br₂ (space group Cmce).", "Magnetism: no moments survive from a start with parallel spins.", "Band gap (PBE+D3): 1.65 eV, indirect, from a point near k = (0, 0.2, 0) to a point near k = (0.25, 0, 0.33). The least direct gap is 1.82 eV, at a point near k = (0.21, 0, 0.36). Here k is in the reciprocal axes of the conventional cell."]}, "run_times": {"this_calculation": ["PBE+D3 single point (12 atoms, 36 k-points, spin-polarised): 44 s on 4 vCPUs (Intel Xeon).", "PBE+D3 relaxation (12 atoms, 36 k-points, 9 steps): 37 s on 4 vCPUs (Intel Xeon).", "PBE+D3 relaxation (12 atoms, 126 k-points, 2 steps): 5 s on 16 vCPUs (Intel Xeon).", "PBE+D3 single point with band energies, 3 runs (12 atoms, 36 k-points): from 13 s (bands at 7 k-points) to 31 s (bands at 69 k-points) on 4 vCPUs (Intel Xeon), summing to 59 s.", "s-dftd3, D3 dispersion energies at several volumes (12 atoms): 1 s on 4 vCPUs (AMD EPYC).", "Together these used 11 vCPU-minutes."]}}